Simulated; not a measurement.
{"material": "P4₂/nmc Nb₄O₅(100) on Cmcm CrB(111)", "family": "joints between two conductors", "design": {"substrate": "CrB", "film": "Nb4O5", "fit": 1}, "method": "One abrupt interface between two stoichiometric slabs in vacuum, at 0 K, with the film strained to the substrate. Indices are on the axes of each space group's standard setting. Each crystal was relaxed beforehand in r²SCAN+rVV10 in VASP. The learned potential PET-MAD ranked its faces and endings, and with D3 chose the arrangement, and but for magnetic metals and some other magnets set the film's thinning and inner displacements and each slab's far face, which DFT holds as they are. r²SCAN+rVV10 in our DFT code (PAW, 480 eV, dipole correction) relaxed up to 6 Å on each side of the interface, and the same atoms of each slab alone, for up to three pairs of endings. The values are those of the pair with the highest work of separation less the cost of its two cuts, which is the potential's less what the bare slabs gain in DFT.", "check_against_measurements": {"summary": "The works were compared with published values for 30 pairs. The 6 pairs of solid elements, whose values rest on estimated surface energies, were 0.27 J/m² off (root mean square), but the 24 of a metal on a carbide, nitride or boride, mostly measured as liquid drops and then raised by 28% (the median by which the solid metals' calculated surface energies exceed their liquids' measured surface tensions), were 1.3 J/m² too high on average, and their differences hardly beat predicting none (1.15 against 1.26 J/m²). The work functions of 41 faces, nearly all of elements, were 0.31 eV off, and 0.11 eV too low on average. Works between other compounds, and the distance, are unchecked. About a fifth of the library was added after this comparison: most of its magnets, ordered alloys and semimetals, every crystal of over 24 atoms, and those with Pr, Nd or a noble gas.", "properties": {"work of separation": {"bar": "missed, with an error in a change of 1.18 J/m², against a bar of 0.45 and 1.44 for predicting no change", "least_change_taken_as_resolved": "1.45 J/m²"}, "contact potential": {"bar": "missed, with an error in a change of 0.41 eV, against a bar of 0.30 and 0.82 for predicting no change", "least_change_taken_as_resolved": "0.45 eV"}}}, "warnings": ["Nothing tests how far the two crystals would react in time, or whether this interface could be grown. Other faces, endings or oxygen contents can give very different values."], "caution": "Some of these results are doubtful; see the notes after them.", "substrate": {"formula": "CrB", "space_group": "Cmcm", "lattice_lengths_A": [2.905, 7.79, 2.899], "face": "(111)", "cells_in_the_ending": 1, "outer_planes_before_relaxing": "CrB, CrB at 0.7 Å, CrB at 2.1 Å, CrB at 2.6 Å", "on_the_relaxed_bare_face": "each element's outermost atom lies at a depth of 0.0 Å for B and 0.3 Å for Cr", "bare_work_function_eV": 5.13}, "film": {"formula": "Nb4O5", "space_group": "P4_2/nmc", "lattice_lengths_A": [6.645, 6.645, 4.8], "face": "(100)", "cells_in_the_ending": 1, "outer_planes_before_relaxing": "Nb₂O, NbO₂ at 1.4 Å, NbO₂ at 1.9 Å", "on_the_relaxed_bare_face": "each element's outermost atom lies at a depth of 0.0 Å for O and 1.1 Å for Nb", "note": "The lattice lengths are the unstrained crystal's, and the bare levels the strained film's.", "bare_work_function_eV": 4.24}, "fit": "2 cells of Nb₄O₅(100) on 4 of CrB(111), with [011] along [31-4], in 66.1 Å² and 168 atoms; the film is strained by +5.0% and −1.3% in the plane and −1.6% along its normal", "values": {"work_of_separation_J_per_m2": 3.64, "shortest_distance_across_A": 1.97, "contact_potential_eV": -0.89}, "standard_errors": {}, "definitions": {"work_of_separation_J_per_m2": "The energy to part the interface into two relaxed slabs, with the film still strained.", "shortest_distance_across_A": "The shortest distance between an atom of the substrate and one of the film.", "contact_potential_eV": "The film's work function less the substrate's, on the bare faces that join."}, "search": ["the learned potential PET-MAD, with D3's dispersion, relaxed 48 placings of 3 pairs of endings, and has a work of separation of 3.89 J/m² for this one", "CrB ends, before relaxing and in one cell of its face, in CrB, CrB at 0.7 Å, CrB at 2.1 Å, CrB at 2.6 Å", "Nb₄O₅ ends, before relaxing and in one cell of its face, in Nb₂O, NbO₂ at 1.4 Å, NbO₂ at 1.9 Å"], "other_endings": [], "bonding": "shortest distance across 1.97 Å (O–Cr, the film's atom first); contacts within 1.17 times their covalent radii and 0.7 Å of both atoms' shortest: O–Cr 3.0 per nm² at 1.97–2.07 Å, Nb–B 15.1 per nm² at 2.16–2.86 Å, Nb–Cr 13.6 per nm² at 2.38–3.52 Å", "structure": {"cell_A": [[7.179, 4.028, 0.0], [-2.056, 8.056, 0.0], [0.0, 0.0, 38.4]], "symbols": "B Cr Cr B B Cr Cr B B Cr Cr B B Cr Cr B B Cr Cr B B Cr Cr B B Cr Cr B B Cr Cr B B Cr Cr B B Cr Cr B B Cr Cr B B Cr Cr B B Cr Cr B B Cr Cr B B Cr Cr B B Cr Cr B B Cr Cr B B Cr Cr B B Cr Cr B B Cr Cr B B Cr Cr B B Cr Cr B B Cr Cr B B Cr Cr B Nb O O O O Nb Nb Nb O Nb O O O O Nb Nb Nb O Nb O O O O Nb Nb Nb O Nb O O O O Nb Nb Nb O Nb O O O O Nb Nb Nb O Nb O O O O Nb Nb Nb O Nb O O O O Nb Nb Nb O Nb O O O O Nb Nb Nb O", "substrate_atoms": 96, "positions_from_the_learned_potential_A": [[0.5, 3.34, 7.31], [2.51, 3.88, 7.63], [1.5, 1.39, 7.91], [3.56, 2.05, 7.78], [2.57, 2.69, 9.27], [0.49, 3.32, 9.47], [1.53, 8.91, 9.79], [1.52, 1.47, 9.99], [0.5, 2.19, 11.24], [2.55, 2.8, 11.4], [-0.53, 8.4, 11.8], [1.52, 9.0, 11.96], [2.56, 1.67, 13.21], [0.5, 2.27, 13.37], [2.55, 3.85, 13.79], [-0.53, 8.47, 13.91], [0.48, 1.13, 15.11], [2.55, 1.73, 15.31], [0.51, 3.32, 15.79], [2.55, 3.93, 15.92], [0.53, 8.63, 17.33], [0.54, 1.26, 17.11], [2.6, 2.69, 17.58], [0.55, 3.24, 18.23], [-0.53, 7.36, 7.31], [1.48, 7.91, 7.63], [0.47, 5.42, 7.91], [2.53, 6.08, 7.78], [1.54, 6.72, 9.27], [-0.54, 7.35, 9.47], [2.56, 4.88, 9.79], [0.5, 5.5, 9.99], [-0.53, 6.22, 11.24], [1.53, 6.82, 11.4], [0.5, 4.37, 11.8], [2.55, 4.97, 11.96], [1.53, 5.7, 13.21], [-0.52, 6.3, 13.37], [1.53, 7.87, 13.78], [0.5, 4.45, 13.96], [-0.52, 5.18, 15.21], [1.54, 5.78, 15.38], [-0.52, 7.36, 15.73], [1.52, 7.98, 15.93], [1.53, 4.54, 17.27], [-0.49, 5.27, 17.28], [1.56, 6.76, 17.69], [-0.5, 7.36, 17.82], [3.58, 7.36, 7.31], [5.59, 7.91, 7.63], [4.57, 5.42, 7.91], [6.63, 6.08, 7.78], [5.65, 6.72, 9.27], [3.57, 7.35, 9.47], [6.66, 4.88, 9.79], [4.6, 5.5, 9.99], [3.58, 6.22, 11.24], [5.63, 6.82, 11.4], [4.6, 4.37, 11.8], [6.65, 4.97, 11.96], [5.63, 5.7, 13.21], [3.58, 6.3, 13.37], [5.63, 7.88, 13.79], [4.6, 4.46, 13.94], [3.58, 5.18, 15.2], [5.61, 5.79, 15.35], [3.58, 7.37, 15.76], [5.64, 7.95, 15.95], [5.63, 4.69, 17.32], [3.62, 5.3, 17.3], [5.66, 6.9, 17.8], [3.61, 7.53, 17.87], [4.6, 3.34, 7.31], [6.61, 3.88, 7.63], [3.55, 9.44, 7.91], [5.6, 10.1, 7.78], [4.62, 10.75, 9.27], [4.6, 3.32, 9.47], [5.63, 8.91, 9.79], [3.57, 9.53, 9.99], [2.55, 10.24, 11.24], [4.6, 10.85, 11.4], [3.57, 8.4, 11.8], [5.63, 9.0, 11.96], [4.6, 9.72, 13.21], [2.55, 10.33, 13.37], [6.65, 3.84, 13.76], [3.58, 8.48, 13.94], [2.55, 9.21, 15.2], [4.61, 9.82, 15.34], [4.61, 3.33, 15.75], [6.62, 3.94, 15.88], [4.63, 8.76, 17.21], [2.56, 9.35, 17.31], [4.65, 10.95, 17.67], [4.56, 3.42, 17.9], [-0.71, 3.16, 30.76], [0.31, 7.96, 31.09], [3.72, 3.12, 31.08], [0.09, 1.3, 30.67], [1.18, 3.87, 30.69], [5.58, 4.0, 30.52], [2.7, 3.81, 29.35], [-0.89, 8.25, 29.34], [0.88, 9.62, 29.19], [5.55, 4.0, 27.94], [0.09, 1.26, 27.87], [1.2, 3.88, 27.87], [0.16, 7.89, 27.43], [3.67, 3.26, 27.43], [-0.67, 3.13, 27.29], [2.15, 3.37, 26.01], [1.1, 0.9, 26.01], [4.51, 11.62, 26.01], [-0.67, 3.14, 24.67], [0.18, 7.87, 24.62], [3.71, 3.27, 24.62], [0.12, 1.26, 24.15], [1.22, 3.86, 24.16], [5.62, 3.97, 24.1], [2.75, 3.8, 22.75], [-0.8, 8.25, 22.74], [1.02, 9.58, 22.65], [5.68, 3.93, 21.39], [0.12, 1.32, 21.36], [1.15, 3.94, 21.4], [0.17, 7.95, 20.84], [3.73, 3.29, 20.89], [-0.66, 3.17, 20.67], [2.34, 4.05, 19.58], [1.01, 0.96, 19.45], [4.78, 11.34, 19.64], [1.85, 9.2, 30.76], [4.93, 5.94, 31.09], [-0.89, 5.13, 31.08], [2.65, 7.34, 30.67], [3.74, 9.91, 30.69], [0.96, 6.01, 30.52], [5.26, 9.85, 29.35], [3.73, 6.23, 29.34], [5.5, 7.61, 29.19], [0.94, 6.02, 27.94], [2.66, 7.3, 27.87], [3.76, 9.92, 27.87], [4.78, 5.88, 27.43], [-0.94, 5.28, 27.43], [1.9, 9.17, 27.29], [4.71, 9.41, 26.01], [3.66, 6.94, 26.01], [1.95, 5.58, 26.01], [1.89, 9.18, 24.67], [4.8, 5.85, 24.62], [-0.91, 5.28, 24.62], [2.67, 7.3, 24.18], [3.79, 9.89, 24.15], [0.95, 6.01, 24.16], [5.32, 9.74, 22.72], [3.8, 6.24, 22.78], [5.65, 7.55, 22.64], [0.87, 6.07, 21.49], [2.55, 7.42, 21.55], [3.69, 9.84, 21.4], [4.92, 5.81, 20.94], [-0.95, 5.25, 20.81], [1.78, 9.24, 20.75], [4.57, 9.2, 19.51], [3.48, 6.62, 19.86], [1.53, 6.04, 19.5]], "relaxed_positions_A": [[0.5, 3.34, 7.31], [2.51, 3.88, 7.63], [1.5, 1.39, 7.91], [3.56, 2.05, 7.78], [2.57, 2.69, 9.27], [0.49, 3.32, 9.47], [1.53, 8.91, 9.79], [1.52, 1.47, 9.99], [0.5, 2.19, 11.24], [2.55, 2.8, 11.4], [-0.53, 8.4, 11.8], [1.52, 9.0, 11.96], [2.56, 1.67, 13.21], [0.5, 2.27, 13.37], [2.55, 3.86, 13.8], [-0.53, 8.47, 13.93], [0.49, 1.13, 15.13], [2.55, 1.73, 15.35], [0.51, 3.3, 15.78], [2.55, 3.93, 15.93], [0.53, 8.61, 17.38], [0.54, 1.24, 17.14], [2.62, 2.7, 17.58], [0.53, 3.25, 18.23], [-0.53, 7.36, 7.31], [1.48, 7.91, 7.63], [0.47, 5.42, 7.91], [2.53, 6.08, 7.78], [1.54, 6.72, 9.27], [-0.54, 7.35, 9.47], [2.56, 4.88, 9.79], [0.5, 5.5, 9.99], [-0.53, 6.22, 11.24], [1.53, 6.82, 11.4], [0.5, 4.37, 11.8], [2.55, 4.97, 11.96], [1.53, 5.7, 13.21], [-0.52, 6.3, 13.37], [1.53, 7.88, 13.8], [0.5, 4.45, 13.96], [-0.51, 5.17, 15.23], [1.53, 5.78, 15.41], [-0.5, 7.35, 15.74], [1.53, 7.98, 15.95], [1.54, 4.53, 17.29], [-0.48, 5.23, 17.31], [1.57, 6.75, 17.69], [-0.5, 7.34, 17.83], [3.58, 7.36, 7.31], [5.59, 7.91, 7.63], [4.57, 5.42, 7.91], [6.63, 6.08, 7.78], [5.65, 6.72, 9.27], [3.57, 7.35, 9.47], [6.66, 4.88, 9.79], [4.6, 5.5, 9.99], [3.58, 6.22, 11.24], [5.63, 6.82, 11.4], [4.6, 4.37, 11.8], [6.65, 4.97, 11.96], [5.63, 5.7, 13.21], [3.58, 6.3, 13.37], [5.62, 7.88, 13.81], [4.6, 4.46, 13.95], [3.58, 5.18, 15.21], [5.63, 5.78, 15.37], [3.59, 7.36, 15.79], [5.65, 7.95, 15.97], [5.65, 4.67, 17.36], [3.64, 5.28, 17.32], [5.67, 6.84, 17.76], [3.61, 7.53, 17.9], [4.6, 3.34, 7.31], [6.61, 3.88, 7.63], [3.55, 9.44, 7.91], [5.6, 10.1, 7.78], [4.62, 10.75, 9.27], [4.6, 3.32, 9.47], [5.63, 8.91, 9.79], [3.57, 9.53, 9.99], [2.55, 10.24, 11.24], [4.6, 10.85, 11.4], [3.57, 8.4, 11.8], [5.63, 9.0, 11.96], [4.6, 9.72, 13.21], [2.55, 10.33, 13.37], [6.65, 3.85, 13.78], [3.58, 8.48, 13.96], [2.55, 9.21, 15.22], [4.61, 9.81, 15.36], [4.62, 3.33, 15.74], [6.63, 3.94, 15.91], [4.64, 8.73, 17.24], [2.57, 9.36, 17.32], [4.64, 10.92, 17.69], [4.55, 3.41, 17.92], [-0.7, 3.2, 30.79], [0.33, 8.0, 31.12], [3.74, 3.16, 31.11], [0.11, 1.34, 30.7], [1.19, 3.91, 30.72], [5.59, 4.04, 30.55], [2.71, 3.85, 29.38], [-0.88, 8.29, 29.37], [0.89, 9.66, 29.22], [5.57, 4.05, 27.97], [0.11, 1.3, 27.9], [1.22, 3.92, 27.9], [0.17, 7.94, 27.46], [3.69, 3.31, 27.46], [-0.65, 3.17, 27.32], [2.16, 3.41, 26.04], [1.11, 0.94, 26.04], [4.52, 11.66, 26.04], [-0.66, 3.18, 24.7], [0.19, 7.91, 24.65], [3.72, 3.31, 24.64], [0.13, 1.3, 24.16], [1.23, 3.89, 24.17], [5.63, 4.01, 24.12], [2.76, 3.85, 22.78], [-0.8, 8.29, 22.76], [1.02, 9.64, 22.65], [5.67, 3.96, 21.42], [0.12, 1.36, 21.38], [1.17, 3.99, 21.4], [0.16, 7.99, 20.84], [3.73, 3.33, 20.9], [-0.65, 3.22, 20.66], [2.31, 4.04, 19.59], [0.94, 0.97, 19.48], [4.76, 11.39, 19.7], [1.86, 9.24, 30.79], [4.94, 5.98, 31.12], [-0.88, 5.17, 31.11], [2.67, 7.38, 30.7], [3.75, 9.95, 30.72], [0.97, 6.05, 30.55], [5.27, 9.89, 29.38], [3.74, 6.27, 29.37], [5.51, 7.65, 29.22], [0.95, 6.06, 27.97], [2.67, 7.34, 27.9], [3.78, 9.96, 27.9], [4.79, 5.92, 27.46], [-0.93, 5.32, 27.46], [1.91, 9.22, 27.32], [4.72, 9.45, 26.04], [3.67, 6.99, 26.04], [1.96, 5.62, 26.04], [1.9, 9.22, 24.7], [4.81, 5.9, 24.65], [-0.9, 5.32, 24.64], [2.69, 7.35, 24.19], [3.79, 9.93, 24.17], [0.98, 6.05, 24.17], [5.31, 9.79, 22.75], [3.8, 6.3, 22.81], [5.65, 7.58, 22.67], [0.87, 6.11, 21.5], [2.55, 7.45, 21.51], [3.69, 9.86, 21.42], [4.93, 5.83, 20.96], [-0.94, 5.3, 20.85], [1.78, 9.28, 20.75], [4.59, 9.2, 19.54], [3.51, 6.59, 19.84], [1.54, 6.06, 19.54]], "largest_force_eV_per_A": 0.079}, "notes_on_the_results": {"warnings": ["Alone, the slab of Nb₄O₅ has rearranged, moving an atom of O by 1.3 Å. Its bare levels are that slab's, and the work is measured against it."]}, "run_times": ["structure search with the learned potential PET-MAD and D3 (168 atoms): 361 s on 16 vCPUs (Intel Xeon).", "r²SCAN+rVV10 relaxation of a slab in our DFT code, 3 runs (72 to 168 atoms): 90 to 402 s each on 16 vCPUs (Intel Xeon).", "r²SCAN+rVV10 single point of a slab in our DFT code, 3 runs (72 to 168 atoms): 26 to 268 s each on 16 vCPUs (AMD EPYC, Intel Xeon)."]}